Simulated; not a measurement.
{"formula": "LiBaCuAs2", "space_group": "I-4m2", "property": "orbital make-up of the electronic states", "method": {"name": "r²SCAN, with Löwdin's projections of the states", "program": "our DFT code", "known_error": "In our tests on 61 crystals, our DFT code and VASP agreed within 0.05 eV on a centre and 1 point on a share nine times in ten, but another choice of orbitals often changes a share by 10 to 60% of itself, and typically moves a centre by 0.1 eV, or by 0.3 for an early metal's d and 0.7 for a metal's p."}, "notes": ["Our DFT code projects the states on free atoms' orbitals, made orthogonal by Löwdin's method, and our own script averages over energy, so counts and shares are approximate.", "A shell's centre is the mean energy of the middle 80% of its filled states, over all its element's atoms, and its marks are the means around their 10% and 90% points. Its count includes its share of the bonds, so a formally empty shell has one too.", "Energies are from the Fermi level, and states are counted down to −12 eV, or −17 for Ba 5p, As 4s and As 4p. A shell may have gaps between its marks, so its centre is a mean and needn't be a level. Weight in a distant band can pull a mark far out, and the centre too.", "Densities of states are of both spins, and are converged to about 5%, except beside narrow peaks and in dips. Those at the Fermi level are averaged over about 0.1 eV, so beside a steep edge they take in its tail.", "The rest of the states lies in shells that aren't named, such as most elements' outer s, or in no orbital, as between the atoms. Most metals' empty p shells aren't projected on, so their neighbours' counts and shares take in part of that weight.", "The empty d shell of Ba is projected on for the shares, and not for the counts.", "The d shell of Ba is wide enough to take in part of the neighbours' states, so its weight at the Fermi level can be too high.", "These states are calculated without spin–orbit coupling, which would split Ba 5p."], "values": {"filled_shells": {"Ba 5p": {"electrons_per_atom": 6.0, "centre_eV": -13.87, "lower_mark_eV": -14.3, "upper_mark_eV": -12.6}, "Cu 3d": {"electrons_per_atom": 9.8, "centre_eV": -3.12, "lower_mark_eV": -4.0, "upper_mark_eV": -2.0}, "As 4s": {"electrons_per_atom": 1.7, "centre_eV": -11.07, "lower_mark_eV": -12.9, "upper_mark_eV": -7.9}, "As 4p": {"electrons_per_atom": 4.3, "centre_eV": -3.14, "lower_mark_eV": -5.7, "upper_mark_eV": -1.2}}, "states_at_the_fermi_level_per_eV_per_atom": 0.11, "mean_states_per_eV_per_atom_in_ranges_from_the_fermi_level": {"−1.5 to 0 eV": 0.25, "−0.3 to 0 eV": 0.078, "0 to 0.3 eV": 0.25, "0 to 1.5 eV": 0.28}, "shares_at_the_fermi_level_percent": {"As 4p": 55, "Ba 5d": 20, "Cu 3d": 9, "As 4s": 6, "the rest": 10}, "states_at_the_fermi_level_per_eV_per_atom_of_its_element": {"Ba 5d": 0.11, "Cu 3d": 0.05, "As 4s": 0.017, "As 4p": 0.15}}, "structure": {"cell": {"a": 4.463, "c": 10.361}, "sites": [["Li", "2a", 0, 0, 0], ["Ba", "2c", 0, 0.5, 0.25], ["Cu", "2b", 0, 0, 0.5], ["As", "4f", 0, 0.5, 0.6241]], "relaxed_in": "r²SCAN", "starting_structure": "a calculated one from the Alexandria database"}, "ground_state": {"method": "r²SCAN", "program": "our DFT code", "energy_above_hull_meV_per_atom": 6, "magnetic_order": "none"}, "notes_on_the_results": {"notes": ["Within 1.5 eV of the Fermi level the density of states, per eV and atom and averaged over about 0.1 eV, is highest (0.54) at +0.35 eV. It stays above half of that from +0.18 to +0.72 eV. Within 1.5 eV of the Fermi level it is lowest (0.075) at −0.15 eV."]}, "run_times": {"this_property": ["Our DFT code, r²SCAN single point with density of states, 2 runs (5 atoms, 9×9×9 k-mesh, 16×16×16 k-mesh for the density of states): 33 to 40 s each on 4 vCPUs (AMD EPYC).", "Of these, the runs added for the analysis of the shells (methods run: r²SCAN) used 2.7 vCPU-minutes.", "Of these, the runs added for the analysis of the Fermi level (methods run: r²SCAN) used 2.2 vCPU-minutes.", "A calculation may also rest on runs that weren't added for it."]}}